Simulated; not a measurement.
{"formula": "Al7BN8", "space_group": "Cm", "property": "point defect", "of": {"defect": "Zr on Al's site", "site": ["Al", "4b", 0.3422, 0.2446, 0.1726]}, "method": {"name": "HSE06 supercell at one k-point, with the atoms relaxed from where r²SCAN left them after a search in PBEsol, and corrected for its size, with r²SCAN's changes of energy in a larger supercell of 240 atoms", "program": "VASP 6.6.1, with our DFT code for the band gap and the permittivities, and pydefect 0.10.1 for the correction", "known_error": "Twenty donors' levels were 0.13 eV from measured ones on average, but the eight deeper than 0.1 eV were 0.3 off and the worst 1.2; those tests had no larger supercell and no relaxation in the hybrid. This method failed a later check on impurities of many sorts, though it would have passed without the cases in Ge. It missed 11 of 52 measured levels, and we allowed at most a fifth. With each missed one put at a band edge, it was off by 17% of the gap on average, and a guess of mid-gap by 24%. That leaves out 54 more, which it hadn't settled or hadn't been run for. Of the 33 in hosts other than Ge it missed 2, and was off by 9%, against that guess's 24%."}, "notes": ["Each charge's spin was chosen at a k-point that splits degenerate levels, and in PBEsol unless another came close there, so a higher one may be the true one. Only the nearest neighbours are listed, so longer bonds may be left out. An element's sites are numbered in the order in which the structure lists them.", "The remaining notes are on the crystal's structure and ground state.", "The gap in r²SCAN is typically 20 to 30% too narrow, by our tests."], "caution": "Some of these results are doubtful; see the notes after them.", "values": {"host_band_gap_eV": 5.06, "stable_charges": [1, 0, -1, -3], "further_charges_may_be_stable": true, "transition_levels": [{"charges": "+1/0", "above_valence_band_eV": 3.67, "below_conduction_band_eV": 1.39}, {"charges": "0/-1", "above_valence_band_eV": 4.13, "below_conduction_band_eV": 0.92}, {"charges": "-1/-3", "above_valence_band_eV": 5.03, "below_conduction_band_eV": 0.02}], "capture_of_a_carrier": {"charge_before": 0, "captures": "hole", "zero_phonon_line_eV": 3.67, "relaxation_energy_eV": 0.95, "mean_phonon_energy_meV": 86, "huang_rhys_factor": 11.0, "classical_barrier_to_nonradiative_capture_eV": 1.96, "emission_peak_if_radiative_eV": 2.72, "emission_width_at_300_K_eV": 0.7}}, "structure": {"cell": {"a": 9.765, "b": 6.091, "c": 7.182, "beta": 132.7}, "sites": [["Al", "2a", 0, 0, 0], ["Al", "2a", 0.0951, 0, 0.6771], ["Al", "2a", 0.5158, 0, 0.004], ["Al", "4b", 0.2637, 0.2519, 0.5113], ["Al", "4b", 0.3422, 0.2446, 0.1726], ["B", "2a", 0.5887, 0, 0.6741], ["N", "2a", 0.3235, 0, 0.0039], ["N", "2a", 0.4203, 0, 0.6709], ["N", "2a", 0.7938, 0, 0.9766], ["N", "2a", 0.9055, 0, 0.6749], ["N", "4b", 0.0727, 0.2707, 0.5221], ["N", "4b", 0.1504, 0.2458, 0.1743]], "relaxed_in": "r²SCAN", "starting_structure": "an ordered model of a disordered alloy, made by putting other elements into a structure from the Materials Project or the Crystallography Open Database and relaxing it with the learned potential PET-OMat"}, "ground_state": {"method": "r²SCAN", "program": "our DFT code", "energy_above_hull_meV_per_atom": 136, "magnetic_order": "none"}, "notes_on_the_results": {"notes": ["Charges from +1 to −3 were calculated, in a supercell of 96 atoms whose images lie 9.8 Å apart. There, at one mean-value k-point, away from Γ, VASP relaxed 80 defect structures with PBEsol, and then, with r²SCAN, the best at each charge that the defect held. A relaxation stops, often at its first step in the second functional, once it is predicted to gain under 4 meV more in the first or 8 meV in the second, and that gain is counted. One that runs out of steps may have up to 50 meV left. The size correction (after Kumagai and Oba) uses a static permittivity of 8.9 to 9.6 by axis. Each of three sites of Al had its own search through the charges. The numbers here are for the site Al5, on which the defect costs least in r²SCAN, to within 0.05 eV, at a charge of 0. Of the five sites that Al has, only three were calculated.", "VASP then relaxed the perfect cell and five of the defect's structures in HSE06, on the same lattice. The perfect cell's atoms moved by up to 0.01 Å, which gained 0.01 eV, and the defect's structures were given the same moves beforehand. The valence-band top is the perfect cell's highest level, moved by r²SCAN's step from its k-point to the true top. The gap of 5.06 eV is HSE06's by our DFT code on r²SCAN's structure, less the 0.03 eV by which relaxing narrowed it at the cell's k-point.", "With r²SCAN, VASP also relaxed the states that are stable or nearly so in a larger supercell, of 240 atoms whose images lie 14.4 Å apart, and corrected them likewise. That changed their energies by −0.04 eV at +1, −0.03 eV at 0, +0.01 eV at −1, −0.04 eV at −2 and +0.15 eV at −3. HSE06 wasn't run in that cell, and its energies at those charges are given the same changes.", "As the Fermi level rises through the gap, the defect's charge goes from +1 to 0, then −1, then −3. (+1/0) lies 3.67 eV above the valence-band top and 1.39 eV below the conduction-band bottom. (0/−1) lies 4.13 eV above the valence-band top and 0.92 eV below the conduction-band bottom. (−1/−3) lies 5.03 eV above the valence-band top and 0.02 eV below the conduction-band bottom. It takes more than one electron at once, but there the charge −2 lies 0.04 eV higher, so near that a negative U isn't shown.", "Counting from the valence-band top, the study from r²SCAN's energies, in HSE06's gap of 5.09 eV on r²SCAN's structure, has (+1/0) at 3.77 eV; (0/−1) at 4.30 eV.", "At a charge of +1, it has 4 N at 2.00 to 2.06 Å, where Al had 4 N at 1.85 to 1.93 Å. At a charge of 0, with one unpaired electron and 56% of the atoms' spin on one Zr, it has 4 N at 2.05 to 2.11 Å, where Al had 4 N at 1.85 to 1.93 Å. At a charge of −1, it has 4 N at 2.08 to 2.12 Å, where Al had 4 N at 1.85 to 1.93 Å. At a charge of −3, it has 4 N at 2.07 to 2.12 Å, where Al had 4 N at 1.85 to 1.93 Å.", "The defect's own relaxation in HSE06 gained 0.02 eV at +1, 0.01 eV at 0, 0.02 eV at −1, 0.02 eV at −2 and 0.02 eV at −3.", "At a charge of 0 the defect can capture a hole from the valence-band top, which frees 3.67 eV. The atoms then move, by 1.2 amu^½ Å in mass-weighted distance, and give 0.95 eV to phonons, so the emission peaks at 2.72 eV. Of that relaxation, 0.25 eV is the correction for the cell's size, mostly for the ions' polarisation beyond it. The motion and its forces are only those within the cell. By the forces that set off that motion, the phonons' mean energy is 86 meV, and so the Huang–Rhys factor is 11. That makes the band 0.67 eV wide at half its height in the cold, and 0.70 eV at 300 K. The two states' parabolas cross 2.0 eV up, which is the classical barrier to capture without light. Any error in HSE06's gap passes into these energies. Stiff modes rule the phonons' mean energy, so the Huang–Rhys factor is a lower bound. This isn't the light of a transition within Zr's own d or f shells, which wasn't calculated. In our one test, HSE06 put the emission of C in GaN 0.6 eV too low.", "Where Zr has a partly filled d or f shell, its levels are less sure, since its starting structures and spins come from semilocal functionals, and a hybrid too can misplace such a shell. That near the conduction-band bottom, and at so high a charge, (−1/−3) may not lie in the gap at all, given the error of the correction for the cell's size.", "The levels on the other sites are only for information, and are from r²SCAN's energies in the first supercell, counted from HSE06's valence-band top. On Al4 it costs 0.26 eV more in mid-gap, and has (+1/0) at 3.91 eV; (0/−1) at 4.41 eV; (−1/−2) at 5.02 eV. On Al3 it costs 0.28 eV more in mid-gap, and has (+1/0) at 3.87 eV; (0/−2) unsettled at 5.01 eV.", "In the study in r²SCAN, the last electron at a charge of −3 is bound hardly more deeply, if at all, than one that traps itself in the perfect crystal, which gains perhaps 0.32 eV with its self-interaction avoided. So it may belong or pass to the host, and that charge may not be stable. HSE06 often makes so wide a gap too narrow, by a few tenths of an eV or, in the widest, by over 2 eV, so levels may lie further from one edge or both than is given, and one just inside the true gap may be missed.", "The functionals r²SCAN, HSE06 and DD-RSH-CAM agree that this defect can turn positive (a donor level) or negative (an acceptor level), but not on its charges: in r²SCAN it is stable at a charge of +1, 0 and −1; in HSE06 and DD-RSH-CAM at +1, 0, −1 and −3. A level counts here however deep it is, and needn't dope the crystal. Further charges may be stable in HSE06 and DD-RSH-CAM. Of the levels that can be compared, (0/−1) differs most: r²SCAN, HSE06 and DD-RSH-CAM put it 84%, 82% and 80% of the way up their gaps, and differ by 4% of the gap. These results aren't independent: each hybrid starts from r²SCAN's structures and spins and tries no other charge, and r²SCAN takes HSE06's band edges.", "Across a series of dopants on Al's site in this crystal, r²SCAN, HSE06 and DD-RSH-CAM agree on the trend of the levels that all three give as values. Among 6 dopants, 19 pairs of those levels have the same charges and lie at least 5% of the gap apart in some functional, and all three put 19 of these pairs in the same order. That leaves out any level that one of them doesn't settle, on which they may agree less. On whether a dopant can turn positive, negative, both or neither anywhere in the gap, they agree for 6 of the 6 whose stable charges all three give."]}, "run_times": {"this_property": ["Our DFT code, r²SCAN single point (16 atoms, 4×4×4 k-mesh): 10 s on 4 vCPUs (AMD EPYC).", "Our DFT code, HSE06 single point (16 atoms, 32 k-points): 18 s on 16 vCPUs (AMD EPYC).", "Our DFT code, r²SCAN single point with band energies (16 atoms, 108 k-points, bands at 4 k-points): 11 s on 4 vCPUs (AMD EPYC).", "Our DFT code, r²SCAN DFPT Γ-point phonons, permittivity and Born charges with their ground state (16 atoms, 4×4×4 k-mesh, further k-points of its own for the field's response): 24 s on 16 vCPUs (AMD EPYC).", "pydefect, finite-size charge corrections, 99 runs: 2 to 4 s each on 4 vCPUs, summing to 5.0 min.", "Its runs, timed or not, include those on the perfect crystal, and the semilocal search for the defect's structures."]}}